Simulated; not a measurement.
{"formula": "AlCl4", "space_group": "C2/m", "property": "electric field gradients and quadrupole couplings", "method": {"name": "r²SCAN+rVV10", "program": "dft", "known_error": "In our tests on 74 crystals, 83 quadrupole couplings of various elements lay typically 10% from the measured ones, and within 25% four times in five, though small ones can be far off."}, "notes": ["The gradients are for atoms at rest. Vzz is the tensor's principal value of largest size. A coupling is the size of eQVzz/h, for the isotope's tabulated quadrupole moment Q (Stone, IAEA, INDC(NDS)-0833, 2021). A site's number counts its element's sites in the structure's order.", "The remaining notes are on the crystal's structure and ground state.", "The gap of a halide in r²SCAN+rVV10 is typically 25 to 35% too narrow, by our tests."], "structure": {"cell": {"a": 5.929, "b": 10.241, "c": 8.889, "beta": 100.37}, "sites": [["Al", "4g", 0, 0.1673, 0], ["Cl", "4i", 0.1029, 0, 0.8495], ["Cl", "4i", 0.3381, 0, 0.5157], ["Cl", "8j", 0.1386, 0.3209, 0.8477]], "relaxed_in": "r²SCAN+rVV10", "starting_structure": "a calculated one from the Open Quantum Materials Database"}, "values": {"sites": {"Al": {"Vzz_1e21_V_per_m2": 0.045, "asymmetry": 0.46, "isotope": "27Al", "quadrupole_coupling_size_MHz": 0.158, "highest_NQR_line_MHz": 0.046}, "Cl1": {"Vzz_1e21_V_per_m2": -11.6, "asymmetry": 0.59, "Vzz_axis": "at 89° to its shortest bond (to Al)", "isotope": "35Cl", "quadrupole_coupling_size_MHz": 22.9, "highest_NQR_line_MHz": 12.1}, "Cl2": {"Vzz_1e21_V_per_m2": 56.5, "asymmetry": 0.01, "Vzz_axis": "towards a neighbouring Cl", "isotope": "35Cl", "quadrupole_coupling_size_MHz": 112, "highest_NQR_line_MHz": 55.8}, "Cl3": {"Vzz_1e21_V_per_m2": -11.5, "asymmetry": 0.6, "Vzz_axis": "at 89° to its shortest bond (to Al)", "isotope": "35Cl", "quadrupole_coupling_size_MHz": 22.8, "highest_NQR_line_MHz": 12.1}}}, "ground_state": {"method": "r²SCAN+rVV10", "program": "dft", "energy_above_hull_meV_per_atom": 33, "magnetic_order": "none"}, "notes_on_the_results": {"notes": ["By Löwdin's projections, Cl1's p orbital along the axis of Vzz holds 1.93 electrons, and the two across it 1.73 each on average; Cl2's p orbital along the axis of Vzz holds 1.05 electrons, and the two across it 1.98 each on average; Cl3's p orbital along the axis of Vzz holds 1.93 electrons, and the two across it 1.73 each on average. These counts move charge from anions to cations, so they compare only between sites with like neighbours, and to about 0.03 electron. In our tests such counts followed large changes of a gradient, but not always those of about 10%."]}, "run_times": {"this_property": ["r²SCAN+rVV10 single point with electric field gradients (10 atoms, 160 k-points): 9 s on 16 vCPUs (AMD EPYC).", "r²SCAN+rVV10 single point (10 atoms, 160 k-points): 7 s on 16 vCPUs (AMD EPYC).", "Together these used 4.3 vCPU-minutes."]}}